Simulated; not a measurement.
{"material": "amorphous Hf₉₁Al₉ oxide", "family": "amorphous high-κ oxides", "design": {"base": "Hf", "second": "Al", "second_percent": 9, "third": null, "third_percent": 0, "fourth": null, "fourth_percent": 0, "nitrogen": 0}, "nominal_atomic_percent": {"Al": 3.05, "Hf": 30.8, "O": 66.16}, "method": "One cell of this glass, which learned potentials quenched from the melt and DFT then relaxed. One cell's values scatter about the glass's. Springs kept the hot anions from pairing. So fast a quench leaves more disorder than a real glass has, and the composition may really crystallise or unmix. VASP then calculated the cells in r²SCAN+rVV10 at one k-point, without spin. A cell counts as relaxed if no force is over 0.15 eV/Å. A learned potential proposes how the ions follow a strain or a field, and directions in which it slides are pinned. That can leave one cell's modulus a fifth too high. The moduli are Voigt's averages, an upper bound. Neighbours are counted within 1.32 times the cation's usual distance to its three nearest anions, and their means are over the cations. The mean bond length averages each kind of bond's median. The formation energy is from the elements' crystals and molecules, whose runs had their own cutoff and k-meshes, with no correction. The electrons' responses are plain r²SCAN's. The spectrum is of independent electrons on a finer mesh, with the empty bands raised by HSE06's shift. Tauc's line is fitted where α is 30,000 to 200,000 per cm, and no gap is given where it ends well below the cells' lowest transitions. The index is at 633 nm, from ε∞ in a finite field, with that spectrum's dispersion.", "check_against_measurements": {"summary": "Against measurements on dense films and bulk glasses of oxides and oxynitrides, this method's mean error, and its root-mean-square error in a change, were: density 1% low and 5% (45 cases); Young's modulus 18% low and 21% (29 cases); index 1% high and 3% (34 cases); dielectric constant κ 3% low and 37% (76 cases); Tauc gap 13% low and 23% (31 cases, and 1 with no value). Over amorphous materials of all sorts, they were 1% high and 2% for 50 bond lengths, and 1% high and 13% for 53 coordination numbers. No formation energy or thermal conductivity was compared.", "properties": {"density": {"bar": "met", "least_change_taken_as_resolved": "12%"}, "Young's modulus": {"bar": "missed, with an error in a change of 21% (23% among films), against a bar of 11% and 64% for predicting no change", "least_change_taken_as_resolved": "26%"}, "refractive index": {"bar": "missed, with an error in a change of 4.1% among films, against a bar of 3.5% and 19% for predicting no change", "least_change_taken_as_resolved": "7%"}, "dielectric constant κ": {"bar": "missed, with an error in a change of 37% (45% among films), against a bar of 15% and 90% for predicting no change", "least_change_taken_as_resolved": "57%"}, "Tauc gap": {"bar": "missed, with an error in a change of 23%, against a bar of 9% and 39% for predicting no change", "least_change_taken_as_resolved": "26%"}, "mean bond length": {"bar": "missed, with an error in a change of 2.7% among films, against a bar of 2% and 22% for predicting no change", "least_change_taken_as_resolved": "4%"}, "mean coordination number": {"bar": "missed, with an error in a change of 13% (15% among films), against a bar of 10% and 69% for predicting no change", "least_change_taken_as_resolved": "17%"}}}, "atoms_in_the_cell": {"Al": 2, "Hf": 31, "O": 65}, "density_g_per_cm3": 9.048, "youngs_modulus_gpa": 148.485, "mean_coordination": 6.303, "mean_bond_length_angstrom": 2.091, "formation_energy_ev_per_atom": -3.697, "static_dielectric_constant": 18.14, "refractive_index": 2.061, "tauc_gap_ev": 5.472, "bulk_modulus_gpa": 139.766, "shear_modulus_gpa": 56.12, "electronic_dielectric_constant": 4.129, "hse06_gap_between_levels_at_gamma_ev": 5.313, "failures": [], "structure_from_the_learned_potential": {"cubic_cell_side_angstrom": 10.709, "positions_angstrom": {"Al": [[7.924, 1.433, 9.059], [7.323, 9.949, 4.94]], "Hf": [[4.883, 7.881, 6.837], [10.035, 0.274, 6.77], [3.123, 6.297, 2.36], [2.505, 0.084, 0.917], [7.622, 6.943, 4.915], [8.591, 1.257, 1.286], [10.565, 6.352, 3.719], [7.63, 4.673, 8.226], [7.219, 9.147, 8.282], [1.942, 9.297, 7.026], [2.563, 7.284, 9.795], [2.289, 1.919, 6.174], [5.183, 5.007, 5.187], [3.37, 3.153, 3.638], [3.966, 4.118, 7.91], [3.633, 9.714, 3.894], [5.555, 9.613, 0.689], [5.819, 3.398, 0.613], [8.176, 4.464, 2.642], [0.103, 3.561, 8.2], [10.246, 9.444, 10.072], [0.025, 10.237, 3.645], [0.252, 3.203, 2.756], [4.555, 0.687, 8.556], [8.518, 8.363, 2.003], [10.539, 5.936, 0.003], [2.622, 3.769, 0.104], [6.2, 2.102, 6.253], [9.965, 6.848, 7.438], [5.727, 1.219, 3.222], [5.765, 6.446, 10.6]], "O": [[8.749, 2.933, 8.237], [0.565, 8.042, 6.58], [1.494, 2.61, 4.29], [9.033, 8.426, 8.644], [10.113, 1.297, 2.916], [3.411, 8.789, 5.675], [0.223, 2.034, 6.795], [9.367, 3.129, 1.438], [7.078, 5.008, 4.357], [6.793, 7.958, 0.895], [6.333, 1.698, 8.235], [5.293, 9.88, 7.528], [4.217, 2.87, 9.787], [3.615, 1.163, 4.354], [4.262, 5.027, 3.428], [3.353, 3.861, 5.674], [10.344, 5.315, 1.885], [1.867, 10.251, 2.789], [0.079, 5.066, 7.083], [8.46, 6.521, 2.958], [3.079, 5.374, 9.263], [6.942, 0.03, 1.87], [5.559, 10.1, 4.305], [6.021, 4.751, 9.405], [1.775, 6.216, 3.777], [5.414, 2.896, 4.51], [6.05, 7.511, 8.757], [6.613, 10.279, 9.845], [7.906, 6.177, 6.999], [3.803, 8.049, 2.832], [7.201, 1.051, 4.885], [4.407, 5.876, 6.989], [7.068, 2.647, 2.369], [10.394, 8.307, 3.148], [2.137, 3.963, 2.108], [9.234, 10.197, 5.101], [4.515, 2.511, 1.953], [9.82, 4.244, 3.987], [1.482, 9.347, 10.648], [1.801, 6.372, 0.761], [0.638, 7.151, 9.168], [7.258, 2.205, 10.563], [7.622, 8.676, 3.762], [6.94, 5.079, 1.093], [4.318, 2.077, 6.977], [2.143, 3.197, 7.898], [2.738, 0.412, 7.601], [1.129, 10.625, 5.476], [7.096, 8.684, 6.266], [4.337, 5.098, 0.783], [0.335, 10.12, 8.24], [3.218, 8.171, 8.132], [9.622, 7.702, 0.406], [9.267, 0.656, 10.087], [9.569, 6.808, 5.368], [8.253, 0.226, 7.664], [5.552, 7.004, 5.104], [0.752, 4.134, 10.072], [6.215, 4.01, 6.799], [4.278, 7.817, 0.174], [4.007, 10.525, 10.284], [9.567, 10.046, 1.452], [9.197, 5.442, 9.248], [4.341, 10.598, 2.042], [1.886, 1.863, 0.513]]}}, "structure_relaxed_by_dft": {"cubic_cell_side_angstrom": 10.674, "positions_angstrom": {"Al": [[7.933, 1.464, 9.013], [7.304, 9.918, 4.906]], "Hf": [[4.868, 7.829, 6.813], [10.048, 10.662, 6.796], [3.15, 6.27, 2.326], [2.492, 0.102, 0.941], [7.645, 6.92, 4.903], [8.545, 1.267, 1.29], [10.553, 6.323, 3.675], [7.595, 4.66, 8.201], [7.174, 9.155, 8.262], [1.957, 9.272, 7.037], [2.516, 7.313, 9.809], [2.281, 1.838, 6.107], [5.184, 4.994, 5.161], [3.363, 3.149, 3.619], [3.962, 4.094, 7.875], [3.596, 9.664, 3.906], [5.498, 9.566, 0.696], [5.782, 3.383, 0.603], [8.143, 4.437, 2.631], [0.147, 3.449, 8.106], [10.258, 9.42, 10.096], [0.017, 10.225, 3.61], [0.273, 3.193, 2.685], [4.592, 0.683, 8.553], [8.492, 8.327, 1.994], [10.474, 5.888, 10.638], [2.588, 3.829, 0.088], [6.185, 2.091, 6.206], [9.854, 6.893, 7.444], [5.696, 1.2, 3.203], [5.766, 6.417, 10.543]], "O": [[8.749, 2.968, 8.262], [0.147, 8.531, 6.648], [1.487, 2.594, 4.25], [8.994, 8.474, 8.694], [10.078, 1.322, 2.864], [3.36, 8.672, 5.651], [0.212, 1.837, 6.797], [9.321, 3.144, 1.391], [7.088, 4.987, 4.355], [6.792, 7.944, 0.849], [6.341, 1.716, 8.193], [5.278, 9.832, 7.467], [4.169, 2.84, 9.759], [3.609, 1.156, 4.335], [4.277, 5.021, 3.395], [3.365, 3.843, 5.633], [10.345, 5.29, 1.851], [1.865, 10.197, 2.785], [0.036, 5.097, 7.183], [8.461, 6.491, 2.947], [3.047, 5.348, 9.21], [6.895, 0.02, 1.837], [5.525, 10.056, 4.317], [5.965, 4.707, 9.355], [1.803, 6.244, 3.752], [5.401, 2.89, 4.474], [6.034, 7.483, 8.714], [6.463, 10.294, 9.776], [7.887, 6.19, 6.973], [3.846, 8.025, 2.811], [7.171, 1.048, 4.819], [4.396, 5.842, 6.953], [7.044, 2.632, 2.348], [10.365, 8.283, 3.152], [2.157, 3.996, 2.106], [9.196, 10.208, 5.022], [4.494, 2.485, 1.939], [9.8, 4.228, 3.939], [1.542, 9.192, 0.055], [1.823, 6.208, 0.703], [0.61, 7.15, 9.104], [7.226, 2.208, 10.514], [7.583, 8.638, 3.74], [6.916, 5.065, 1.078], [4.314, 2.046, 6.952], [2.144, 3.143, 7.808], [2.79, 0.346, 7.535], [1.223, 10.57, 5.418], [7.165, 8.674, 6.256], [4.331, 5.071, 0.763], [0.498, 10.179, 8.442], [3.185, 8.08, 8.097], [9.659, 7.672, 0.457], [9.189, 0.627, 10.079], [9.618, 6.772, 5.367], [8.253, 0.245, 7.636], [5.586, 6.99, 5.101], [0.688, 4.077, 9.982], [6.209, 4.001, 6.762], [4.262, 7.768, 0.181], [3.948, 10.478, 10.248], [9.547, 10.026, 1.494], [8.993, 5.599, 9.283], [4.305, 10.559, 2.045], [1.825, 1.89, 0.605]]}}, "run_times": ["melt and quench on the learned potential PET-MAD-S 1.6 (with VASP's single points, to correct its pressure), 2 runs (98 to 103 atoms): 5,859 to 6,130 s each on 4 vCPUs (AMD EPYC).", "r²SCAN+rVV10 relaxation in VASP, 6 runs (98 to 103 atoms): 301 to 1,627 s each on 16 vCPUs (AMD EPYC, Intel Xeon).", "r²SCAN response to a field in VASP, 4 runs (98 to 103 atoms): 829 to 1,799 s each on 16 vCPUs (AMD EPYC, Intel Xeon).", "r²SCAN+rVV10 force constants in VASP, 4 runs (98 to 103 atoms): 708 to 1,133 s each on 16 vCPUs (AMD EPYC).", "r²SCAN+rVV10 elastic constants in VASP, 6 runs (98 to 103 atoms): 741 to 1,179 s each on 16 vCPUs (AMD EPYC, Intel Xeon).", "HSE06 levels in VASP, 4 runs (98 to 103 atoms): 182 to 392 s each on 16 vCPUs (AMD EPYC, Intel Xeon).", "r²SCAN optical spectrum in VASP, 4 runs (98 to 103 atoms): 512 to 831 s each on 16 vCPUs (AMD EPYC).", "melt and quench on the learned potential PET-MAD-S 1.6, 4 runs (98 to 100 atoms): 3,828 to 9,677 s each on 4 vCPUs (AMD EPYC, Intel Xeon)."]}